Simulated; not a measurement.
{"formula": "Bi(HSeO3)(SeO3)", "space_group": "Cc", "property": "Seebeck coefficient against doping and temperature", "of": {"carriers": "holes"}, "method": {"name": "Boltzmann equation at a constant relaxation time, on r²SCAN's bands with spin–orbit coupling and without rVV10", "program": "The DFT code and BoltzTraP2 26.3.1", "known_error": "In our only tests with gaps over 1 eV in r²SCAN, on three oxides and TiCoSb, whose gaps reach 2.2 eV, it fell short of all 14 measured coefficients, typically by a third. Our checks add no k-points between the lines that a note describes, so a value can occasionally be off by several times what they show, above all where many bands cross near an edge, as in a supercell."}, "notes": ["Each mass is that of one parabolic band with as many holes and the same conductivity or Seebeck coefficient.", "The values without an axis are for grains of all orientations side by side. In so low a symmetry the axes are the conductivity's principal ones, which are found anew at each doping and temperature.", "While one sign of carrier conducts, the coefficient depends on how the relaxation time changes with energy, and not on its length. The second set of values has scattering in proportion to the density of states, which in doped crystals missed measurements by more, nearly always falling short, and sometimes had the wrong sign.", "Doping only moves the Fermi level in the static crystal's bands, which is crude at 10²¹ per cm³. Phonon drag and polarons are left out, and whether the crystal can be so doped or so heated isn't calculated.", "The remaining notes are on the crystal's structure and ground state.", "Without spin–orbit coupling, a wide gap in r²SCAN+rVV10 of an oxide of Bi is typically within about 10% of the measured edge of absorption.", "With spin–orbit coupling a gap in r²SCAN+rVV10 is usually too narrow, so it needn't be nearer the real one than the gap without."], "caution": "Some of these results are doubtful; see the notes after them.", "values": {"net_doping_per_cm3": [1e+18, 1e+19, 1e+20, 1e+21], "seebeck_coefficient_microvolt_per_K": {"300 K": [715, 517, 319, 129], "600 K": [777, 579, 381, 184], "900 K": [816, 617, 419, 222]}, "seebeck_coefficient_with_scattering_by_density_of_states_microvolt_per_K": {"300 K": [680, 482, 283, 89], "600 K": [743, 545, 347, 150], "900 K": [791, 592, 394, 199]}, "seebeck_coefficient_by_axis_microvolt_per_K": {"best conducting": {"300 K": [710, 511, 314, 123], "600 K": [771, 572, 374, 176], "900 K": [808, 610, 412, 214]}, "second": {"300 K": [730, 531, 333, 137], "600 K": [786, 588, 390, 192], "900 K": [824, 625, 427, 229]}, "third": {"300 K": [704, 505, 310, null], "600 K": [null, null, null, null], "900 K": [null, null, null, null]}}, "conductivity_over_relaxation_time_1e18_per_ohm_m_s": {"300 K": [0.0064, 0.064, 0.63, 5.6], "600 K": [0.0042, 0.042, 0.42, 3.7], "900 K": [0.0029, 0.029, 0.29, 2.7]}, "conductivity_over_relaxation_time_by_axis_1e18_per_ohm_m_s": {"best conducting": {"300 K": [0.012, 0.12, 1.2, 10], "600 K": [0.0075, 0.075, 0.74, 6.5], "900 K": [0.0051, 0.051, 0.5, 4.6]}, "second": {"300 K": [0.006, 0.06, 0.6, 5.7], "600 K": [0.0043, 0.043, 0.42, 3.9], "900 K": [0.0031, 0.031, 0.31, 2.9]}, "third": {"300 K": [0.0012, 0.012, 0.12, null], "600 K": [null, null, null, null], "900 K": [null, null, null, null]}}, "fermi_level_below_the_valence_band_top_eV": {"300 K": [-0.16, -0.1, -0.04, 0.04], "600 K": [-0.38, -0.26, -0.14, -0.01], "900 K": [-0.61, -0.43, -0.25, -0.07]}, "conductivity_mass_in_electron_masses": {"300 K": [4.4, 4.4, 4.4, 5.0], "600 K": [6.7, 6.7, 6.8, 7.6], "900 K": [9.6, 9.6, 9.6, 11]}, "seebeck_mass_in_electron_masses": {"300 K": [5.6, 5.6, 5.5, 4.9], "600 K": [4.5, 4.5, 4.5, 4.2], "900 K": [4.0, 4.0, 4.0, 3.8]}, "highest_power_factor_over_relaxation_time_1e10_W_per_m_K2_s": {"300 K": 10, "600 K": 13, "900 K": 13}, "doping_at_that_power_factor_per_cm3": {"300 K": 6e+20, "600 K": 9e+20, "900 K": 1e+21}, "seebeck_coefficient_at_that_power_factor_microvolt_per_K": {"300 K": 174, "600 K": 190, "900 K": 222}, "gap_of_these_bands_eV": 3.69}, "structure": {"cell": {"a": 5.585, "b": 6.73, "c": 15.044, "beta": 90.17}, "sites": [["Bi", "4a", 0, 0.2058, 0], ["H", "4a", -0.0855, -0.1336, 0.7089], ["Se", "4a", 0.4789, 0.1176, 0.1334], ["Se", "4a", 0.4879, 0.2472, 0.8471], ["O", "4a", 0.2166, 0.153, 0.4047], ["O", "4a", 0.2423, 0.2562, 0.6289], ["O", "4a", 0.2517, 0.3504, 0.9012], ["O", "4a", 0.2737, 0.2976, 0.1124], ["O", "4a", 0.4689, 0.0258, 0.0249], ["O", "4a", 0.5017, 0.4244, 0.7607]], "relaxed_in": "r²SCAN+rVV10", "starting_structure": "a calculated one from the Materials Project"}, "ground_state": {"method": "r²SCAN+rVV10", "program": "dft", "energy_above_hull_meV_per_atom": 7, "magnetic_order": "none"}, "notes_on_the_results": {"notes": ["The bands have a gap of 3.69 eV, against a gap of 4.06 eV without spin–orbit coupling.", "The sums count the calculated bands' states within 1.2 eV of the band edges, with BoltzTraP2's limit on the Fermi function's argument (fd._FD_XMAX) set to 60. For the second set, our script finds the mean squared velocity at each energy in bins of 0.005 meV, on up to eight randomly shifted k-meshes.", "BoltzTraP2 interpolated the bands from 902 k-points that symmetry leaves distinct, and misses further points near the edges by about 1 meV. The crystal's lattice planes lie up to 15.0 Å apart, so each k-point near a band edge was put on a line of 16 across the zone, at right angles to those planes. As a check, the sums were repeated with lines of half as many, and with a Fourier series that is smoother from one line to the next, each time with other random shifts. That changes the given tables of Seebeck coefficients and conductivities by 5% or less, with a coefficient's size taken as at least 86 μV/K and at most 500. Any that it changes by over 5%, or doesn't give, is null, as is an axis's coefficient wherever its conductivity is. So is any mass or power factor that rests on one, or itself changes by over 10%, or whose best doping isn't settled.", "The highest power factor is sought among the dopings of 10¹⁷ to 10²¹ per cm³ that give the coefficient the carriers' own sign, and leave the Fermi level within 0.5 eV of the gap. At 900 K it is still rising at one of those limits."]}, "run_times": {"this_property": ["r²SCAN single point (20 atoms, 32 k-points): 10 s on 4 vCPUs (AMD EPYC).", "r²SCAN single point (20 atoms, 144 k-points): 14 s on 16 vCPUs (AMD EPYC).", "r²SCAN single point with band energies (20 atoms, 32 k-points, bands at 78 k-points): 17 s on 16 vCPUs (AMD EPYC).", "r²SCAN single point with band energies, 2 runs (20 atoms, 32 k-points): 10 s (bands at 15 k-points) and 13 s (bands at 20 k-points) on 4 vCPUs (AMD EPYC).", "r²SCAN+SOC single point with band energies, 3 runs (20 atoms, 32 k-points): from 40 s (bands at 97 k-points) to 56 s (bands at 143 k-points) on 16 vCPUs, summing to 2.4 min.", "r²SCAN+SOC single point with band energies, 3 runs (20 atoms, 32 k-points): from 3.1 min to 6.3 min (both of those: bands at 221 k-points) on 16 vCPUs (Intel Xeon), summing to 12 min.", "BoltzTraP2, band interpolation and Boltzmann transport, 3 runs (20 atoms, 32 bands): from 31 s (454 irreducible k-points) to 82 s (902 irreducible k-points) on 4 vCPUs (AMD EPYC), summing to 2.9 min.", "Together these used 4.3 vCPU-hours."]}}